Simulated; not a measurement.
{"step": "SiClI3* → SiClI2* + I*", "face": "NbSi₂(10-12)", "about": "Part of a network of reactions for the thermal atomic layer deposition of NbSi2 on itself. The slab was cut from the crystal at rev-vdW-DF2's lattice (a = 4.810, c = 6.607 Å), and is 7.6 Å thick, with its lowest 52% of atoms held and Si outermost. In rev-vdW-DF2 it had the lowest surface energy, by only 1 to 3%, of 24 endings of 6 low-index faces that aren't polar, each in its smallest cell, at chemical potentials midway between those of the film's equilibria with its two neighbouring solids. In rev-vdW-DF2's tests of this slab with Cl, CO and an adatom, a finer k-mesh than the energies' moved an energy of adsorption by up to 0.006 eV (0.5%), a wider cell (where the site was the same) by 0.01 eV (1.0%), and more held layers by 0.03 eV (2.5%), where the percentages are of those energies' mean size.", "method": "Plane-wave PAW DFT in our DFT code. rev-vdW-DF2 made the structures and vibrations, from starts that learned potentials proposed, and r²SCAN+rVV10, optB88-vdW and RPBE are single points on those structures. optB88-vdW is close kin to rev-vdW-DF2, so their agreement shows little, and RPBE has no dispersion, so it binds large fragments too weakly. A star marks what is adsorbed. Each fragment is alone in its cell on a clean face, where a film that grows is crowded and rough. Energies are electronic, with no zero-point energy unless they say so. The slab is Nb27Si60, with its lowest 45 atoms held, in a cell of 1.53 nm² by 27.5 Å, with a dipole correction. Its k-mesh is 2×2 shifted for structures and 3×3 shifted for energies, which are extrapolated from a Gaussian smearing of 0.2 eV. Each energy had a search for lower electronic states. rev-vdW-DF2's also tested for a magnet, and the other methods have spin only where it found one. Wavenumbers are with the slab held still, so by the reduced mass the stretch of a bond to one of its atoms is too low, by up to about half where that atom is much the lighter. Reactants and products are each at their lowest found, and apart, from runs that aren't among those timed here. For a metal complex that any cycle doses, a whole silane, H2, O2, O3 and N2O, that is only among the forms in which it lands from the gas. Free molecules and solids were relaxed in rev-vdW-DF2 too, in cells and meshes of their own, and each method has one cutoff for them and the slab. Atoms count as bonded within 1.22 times the sum of their covalent radii plus 0.1 Å, and hollows of different stacking aren't told apart.", "search": "The learned potential PET-MAD began 18 scans and 40 guesses with the bonds half made, and refined the lowest, which it also tried at 24 other places. Another learned potential climbed from 32 copies of the lowest tops. DFT tried 3 of the lowest paths, and a lower one may exist. Moves between sites and conformers are taken to be faster than the step. One calculator jumped between all these structures, which is the likely cause of any warning on its trajectory's energy.", "known_errors": ["Against 15 barriers of small molecules on Ru, Rh, Ir and NiAl, derived from measurements (three are those of functionals that match molecular beams, one of them RPBE), the mean absolute error was 0.41 eV (46% of the mean size) in rev-vdW-DF2, 0.50 (55%) in r²SCAN+rVV10, 0.35 (39%) in optB88-vdW and 0.16 (18%) in RPBE. On average rev-vdW-DF2 put the 7 from the gas 0.56 eV (77%) too low, the 5 splittings on the surface 0.29 eV (31%) too low and the 3 recombinations 0.28 eV (22%) too high. In rev-vdW-DF2, 29 differences between them of over 0.2 eV (0.87 on average) were 58% off, and 86% had the right sign. So rev-vdW-DF2 missed our pass mark (0.2 eV and 25%, with differences under 50% off and 85% right in sign). RPBE met it. Trends between faces are barely tested. No measured case had a halogen, a precursor or a large ligand, or was on Mo or a silicide.", "A random 162 steps were searched again on PET-MAD alone, about three times as hard and from another seed. In rev-vdW-DF2 its top was over 0.1 eV lower (about 14% of a typical barrier) in 24, and that much higher in 11. Only 10 of the lower ones were converged saddles that lead to the products, and those were at most 0.5 eV lower.", "As a test of the program alone, VASP made r²SCAN+rVV10 single points on the same structures for 1099 steps of smaller fragments without spin. Its barriers differed from our DFT code's by a mean 0.004 eV (0.6% of their mean size), and by at most 0.03."], "outcome": "The top is a saddle that was converged on DFT's forces, with a negative curvature along its mode. DFT relaxations from its two sides gave the structures before and after it. Those could stop at 0.05 eV/Å, so either may be a shelf and no true minimum.", "top_above_the_reactants_eV": {"rev-vdW-DF2": 0.08, "r²SCAN+rVV10": 0.03, "optB88-vdW": 0.06, "RPBE": 0.17, "range": "0.14 eV, of values near zero (0.05 eV without RPBE)"}, "top_above_the_free_molecule_eV": {"rev-vdW-DF2": -0.76, "r²SCAN+rVV10": -0.78, "optB88-vdW": -0.84, "RPBE": 0.5, "range": "1.34 eV, 186% of their mean size (0.08 eV without RPBE)", "signs": "differ, but only by RPBE's"}, "reaction_energy_eV": {"rev-vdW-DF2": -1.64, "r²SCAN+rVV10": -1.66, "optB88-vdW": -1.54, "RPBE": -1.35, "range": "0.31 eV, 20% of their mean size (0.12 eV without RPBE)", "signs": "agree"}, "rates": {"about": "By transition-state theory, at kT/h over the highest in free energy of the top and the two sides, with no tunnelling, diffusion or count of equivalent paths. Where two fragments meet, a constant is per site, and is to be multiplied by both coverages. The adsorbate's atoms vibrate harmonically on a rigid slab, with imaginary modes and those under 50 cm⁻¹ raised to that, which understates the entropy of what is loosely bound.", "°C": [200, 300, 400], "forward": {"rev-vdW-DF2_zero_point_change_to_the_top_eV": -0.02, "rev-vdW-DF2_prefactor_over_the_top_at_300_°C_per_s": "4.2e+12", "log10_rate_constant_per_s": {"rev-vdW-DF2": [11.9, 12.0, 12.2], "r²SCAN+rVV10": [12.5, 12.5, 12.5], "optB88-vdW": [12.1, 12.2, 12.3], "RPBE": [11.0, 11.3, 11.5], "range": [1.5, 1.2, 1.0], "range_without_RPBE": [0.6, 0.5, 0.3]}}, "backward": {"rev-vdW-DF2_zero_point_change_to_the_top_eV": 0.0, "rev-vdW-DF2_prefactor_over_the_top_at_300_°C_per_s": "4.0e+12", "log10_rate_constant_per_s": {"rev-vdW-DF2": [-5.7, -2.5, -0.3], "r²SCAN+rVV10": [-5.3, -2.2, 0.0], "optB88-vdW": [-4.4, -1.5, 0.6], "RPBE": [-3.6, -0.7, 1.3], "range": [2.1, 1.8, 1.6], "range_without_RPBE": [1.3, 1.0, 0.9]}}, "from_the_gas": {"about": "Of an ideal gas that is trapped at every collision, and then either leaves or takes this step, on 15 sites a nm².", "collisions_per_site_and_s_at_10_Pa": [3800.0, 3500.0, 3200.0], "log10_chance_per_collision": {"rev-vdW-DF2": [0.0, 0.0, -0.1], "r²SCAN+rVV10": [0.0, 0.0, 0.0], "optB88-vdW": [0.0, 0.0, 0.0], "RPBE": [-10.5, -9.4, -8.6], "range": [10.5, 9.4, 8.6], "range_without_RPBE": [0.0, 0.0, 0.1]}}}, "in_rev-vdW-DF2": {"apart": {"SiClI3*": "I to 1 Nb and 1 Si", "SiClI2*": "Si to 1 Nb; I to 1 Nb and 1 Si", "I*": "I to 1 Nb and 1 Si"}, "along_the_path": {"before": {"eV_against_the_top_on_the_structures_mesh": -0.05, "parting_Si2–I4_Å": 2.47, "bonded": "I to 1 Nb"}, "top": {"eV_against_the_top_on_the_structures_mesh": 0.0, "parting_Si2–I4_Å": 2.66, "bonded": "I to 1 Nb and 1 Si; I to 1 Nb"}, "after": {"eV_against_the_top_on_the_structures_mesh": -0.42, "parting_Si2–I4_Å": 3.61, "bonded": "I to 1 Si; I to 1 Nb and 1 Si; I to 1 Nb"}}, "at_the_top": {"bonds_to_the_slab_Å": {"I4–Si(s)": [3.01], "I4–Nb(s)": [3.51], "I5–Nb(s)": [2.95]}, "own_bonds_Å": {"Cl1–Si2": 2.08, "Si2–I3": 2.5, "Si2–I4": 2.66, "Si2–I5": 2.65}, "bader_charge_e": -0.3, "bader_charges_e": {"Cl1": -0.71, "Si2": 1.35, "I3": -0.39, "I4": -0.23, "I5": -0.32}, "work_function_eV": {"clean": 4.98, "with_it": 4.94}, "d_band_centre_of_the_bonded_atoms_when_clean_eV": 0.64, "largest_move_of_a_slab_atom_Å": 0.95, "wavenumbers_cm-1": "35i 18 20 30 40 54 60 67 79 84 101 139 281 333 500", "structure_Å": "Cl1 0.00 0.00 5.41; Si2 0.20 -0.53 3.41; I3 2.39 -1.68 3.09; I4 -1.62 -1.98 2.11; I5 0.42 1.78 2.15; Nb(s) -3.70 -1.88 -0.72; Si(s) -2.26 -3.96 -0.08; Nb(s) -0.45 1.69 -0.67"}}, "notes": ["SiClI3* is taken as it lands from the gas, with no full bond from its Si to the slab. A form with one may be much lower, and may be the one in which it lands on another face.", "In RPBE the reactant lies above the free molecule at this structure, so that method's rates here mean little."], "notes_on_the_results": {"doubts": ["The top moves an atom of the slab by 0.95 Å, so it doesn't simply lie on the face as that was cut."]}, "run_times": ["a search for a fragment's poses with the learned potential PET-MAD (92 atoms): 607 s on 16 vCPUs (AMD EPYC).", "a search for a step's saddles with the learned potential PET-MAD (92 atoms): 932 s on 16 vCPUs (Intel Xeon).", "rev-vdW-DF2 search for a saddle and its ends in our DFT code, with the learned potential PET-MAD choosing the steps, 2 runs (92 atoms): 439 to 699 s each on 16 vCPUs (AMD EPYC).", "rev-vdW-DF2 relaxation of a slab in our DFT code (87 atoms): 33 s on 16 vCPUs (AMD EPYC).", "rev-vdW-DF2 single point on a slab in our DFT code, with a search for lower electronic states, 3 runs (87 to 92 atoms): 26 to 366 s each on 16 vCPUs (AMD EPYC, Intel Xeon).", "r²SCAN+rVV10 single point on a slab in our DFT code, with a search for lower electronic states, 2 runs (87 to 92 atoms): 167 to 237 s each on 16 vCPUs (AMD EPYC, Intel Xeon).", "optB88-vdW single point on a slab in our DFT code, with a search for lower electronic states, 2 runs (87 to 92 atoms): 54 to 63 s each on 16 vCPUs (AMD EPYC).", "RPBE single point on a slab in our DFT code, with a search for lower electronic states, 2 runs (87 to 92 atoms): 49 to 104 s each on 16 vCPUs (AMD EPYC, Intel Xeon).", "searches for saddles and their ends with a learned potential, and not DFT (92 atoms): 18 s on one shared H100.", "rev-vdW-DF2 force constants of an adsorbate by finite differences in our DFT code (92 atoms): 665 s on 16 vCPUs (Intel Xeon)."]}